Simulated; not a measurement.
{"formula": "B4C", "space_group": "R-3m", "property": "the electronic and static permittivities, Born charges and optical vibrations at Γ", "method": {"name": "the dielectric response, starting from the crystal as relaxed in r²SCANh", "program": "our DFT code", "run_in": "r²SCANh", "by_quantity": ["birefringence: r²SCANh, of the electrons alone, at long wavelengths; in size", "refractive index: r²SCANh, of the electrons alone, at long wavelengths"], "in_general": "Perturbation theory gives the electronic permittivity and, except in most magnets, the Born charges. Where it can't take the ground state's functional, another stands in. Harmonic vibrations give the ions' part. Against measurements, r²SCAN's electronic permittivity was typically 5% off (HSE06's 2%), at worst 31% high or 66% low, and the top frequency 3%. Across 120 crystals, r²SCAN's static permittivity was typically 4% off below 20, and 21% above. Our DFT code gives the electrons' response and force constants. A repeat uses VASP. Our own scripts take slopes where runs give only forces or Berry phases, impose symmetry and sum rules, find the modes, and apply Gonze and Lee's formulas.", "caveats": ["Our DFT code calculated the response to a field and the vibrations at Γ by perturbation theory in r²SCANh, for the relaxed crystal. The force constants come from a coarser k-mesh than usual, and are corrected by the change that r²SCAN shows between the two. The field's k-mesh was a little too coarse. So the response is corrected by two thirds of the change that r²SCAN shows from that mesh to a converged one, since HSE06's electronic permittivity changed by about that share in our tests.", "This is the ideal B₁₂(CCC) structure that was first published. Real boron carbide has mostly B₁₁C icosahedra and C–B–C chains, and a model of that is calculated apart."]}, "values": {"electronic_permittivity": 7.42, "static_permittivity": 8.3, "refractive_index": 2.723, "birefringence": 0.265, "lowest_optical_vibration_at_Γ_in_cm⁻¹": 443, "highest_vibration_at_Γ_without_the_longitudinal_shift_in_cm⁻¹": 1735, "highest_vibration_at_Γ_with_the_longitudinal_shift_in_cm⁻¹": 1797}, "structure": {"cell": {"a": 5.624, "c": 12.055}, "sites": [["B", "18h", 0.1079, 0.8921, 0.3861], ["B", "18h", 0.166, 0.834, 0.1404], ["C", "3a", 0, 0, 0], ["C", "6c", 0, 0, 0.1097]], "relaxed_in": "r²SCANh", "starting_structure": "a calculated one from the Materials Project"}, "notes_on_the_results": {"notes": ["Our DFT code calculated the response to a field and the vibrations at Γ by perturbation theory in r²SCANh, for the relaxed crystal. The force constants come from a coarser k-mesh than usual, and are corrected by the change that r²SCAN shows between the two. The field's k-mesh was a little too coarse. So the response is corrected by two thirds of the change that r²SCAN shows from that mesh to a converged one, since HSE06's electronic permittivity changed by about that share in our tests. Uncorrected, its mean is 7.23.", "Electronic permittivity ε∞, with the ions held: 6.93 in the plane of a and b and 8.39 along c, with a mean of 7.42. Well below the gap and above the vibrations, the mean gives a refractive index of 2.723, and the birefringence is 0.265, with the higher index for a field along c.", "Born charges in e, as means over directions: B1 −0.08 (principal values −0.28, −0.21 and +0.26), B2 +0.30 (principal values −0.33, −0.08 and +1.32), C1 +2.91 (principal values +1.21, +1.21 and +6.30), C2 −2.14 (principal values −2.83, −1.79 and −1.79).", "Static permittivity, with the ions free and the cell held: 7.51 in the plane of a and b and 9.93 along c, with a mean of 8.32. Of the 0.90 that the ions add to the mean, 0.23 comes from the vibration at 861 cm⁻¹ (kinetic energy 96% B), 0.20 from that at 1735 cm⁻¹ (97% C) and 0.18 from that at 1006 cm⁻¹ (87% B and 13% C). The polar vibrations' mean frequency, weighted by what each adds and taken over inverse squares, is 827 cm⁻¹.", "Optical vibrations at Γ, without the longitudinal shift, run from 443 to 1735 cm⁻¹, and number 42. The lowest one's kinetic energy is 71% C and 29% B, and the highest one's 97% C. With the field that a long polar wave brings, the highest frequency in any direction is 1797 cm⁻¹."]}, "run_times": {"this_calculation": ["Our DFT code, r²SCANh DFPT Γ-point phonons with their ground state (15 atoms, 98 k-points): 25 min on 16 vCPUs (Intel Xeon).", "Our DFT code, r²SCAN DFPT Γ-point phonons with their ground state, 2 runs (15 atoms): 36 s (98 k-points) and 2.2 min (175 k-points) on 16 vCPUs (Intel Xeon).", "Our DFT code, r²SCANh single point (15 atoms, 50 k-points): 7 s on 16 vCPUs (Intel Xeon).", "Our DFT code, r²SCANh DFPT permittivity and Born charges with their ground state (15 atoms, 50 k-points): 2.1 min on 16 vCPUs (Intel Xeon).", "Our DFT code, r²SCAN DFPT permittivity and Born charges with their ground state (15 atoms, 50 k-points): 27 s on 4 vCPUs (Intel Xeon).", "Our DFT code, r²SCAN DFPT permittivity and Born charges with their ground state (15 atoms, 175 k-points, 288-point k-mesh for the field's response in a reduced basis): 59 s on 16 vCPUs (AMD EPYC).", "Together these used 8.3 vCPU-hours."]}}